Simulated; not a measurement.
{"film": "Ru", "face": "Ru(10-15)", "precursor": "RuO4", "co_reactants": ["NH3"], "about": "A calculated cycle of thermal atomic layer deposition (ALD), in growth on one face of the film itself, so it says nothing of nucleation on another material. Its values are calculated, and use a measurement only where they say so. The precursor and the process may never have been tried, and volatility wasn't calculated. * marks an adsorbed species, (g) a gas and (s) a solid. Formulas show which atoms are joined, and no multiple bonds.", "caveat": "In rev-vdW-DF2's tests of this slab with Cl, CO and an adatom, a finer k-mesh than the energies' moved an energy of adsorption by up to 0.01 eV (0.6%), a wider cell (where the site was the same) by 0.01 eV (0.6%), and more held layers by 0.13 eV (7.0%), where the percentages are of those energies' mean size.", "series": ["Thermal ALD on Ru(10-15) with NH3, in which the metal's precursor changes", "Thermal ALD on Ru(10-15) from RuO4, in which the co-reactant changes", "Thermal ALD from RuO4 and NH3, in which the film or its face changes"], "method": {"slab": "The slab was cut from the crystal at rev-vdW-DF2's lattice (a = 2.711, c = 4.276 Å), and is 7.2 Å thick, with its lowest 50% of atoms held. It has narrow (0001) terraces, between steps of both close-packed sorts.", "dft": "Plane-wave PAW DFT in our DFT code. Each adsorbed fragment and each step was calculated alone on a slab about 11 to 14 Å wide. Learned potentials proposed poses and paths, and rev-vdW-DF2 gave the structures and the adsorbates' harmonic vibrations. r²SCAN+rVV10, optB88-vdW and RPBE are single points on those. optB88-vdW is close kin to rev-vdW-DF2, so their agreement shows little. RPBE has no dispersion, and can leave a molecule unbound on those structures, which acts as a false barrier to its landing, so its kinetics means little for bulky precursors.", "network": "The steps were listed by rule: the loss of each ligand, the scissions of small fragments, chosen transfers of H and of ligands, and the ways to volatile products. A step outside that list may be faster. A metal complex or silane that any of our cycles doses is taken only in the pose in which it lands, even where a step makes it on the face. Some have a form that is lower by 0.2 to about 2 eV, so such a step can be far too slow.", "rates": "Harmonic transition-state theory, on the adsorbates' own modes less a saddle's lowest, with those under 50 cm⁻¹ raised to that, and ideal gases with their full entropy. There's no tunnelling, and equivalent paths count once. Diffusion and a molecule's landing in its adsorbed state are assumed to have no barrier. An atom joins or leaves a solid, with no barrier, as a bare adatom. On a flat face a lone one usually lies well above the solid, so the last ligand may leave more easily at a real step or island. A metal atom can also do so with one of the face's O, as at a kink, and in a further run with one halogen. Either can give etching, which may or may not be real. Where DFT's layers of a compound film's own elements, or of Al or Zn, gather into islands, atoms also pass straight between those and the solids, which can speed etching as well as growth, though a step's values are a lone adatom's. Other atoms first have to leave theirs.", "simulation": "Our own mean-field rate equations, with 15 sites a nm² and nothing fitted to measurements, ran from the clean face for up to 100 cycles. Residues can go on building up for thousands, so even a growth that isn't marked as still changing may later fall, or stop. By-products never return, one with a metal, Si or B but no C or H leaves no faster than its vapour pressure in that functional allows (where it isn't also a reactant, and the calculated solids and 100 Pa of O2 can make it up; RPBE's is often many powers of ten above the others', and can give false etching), and the face keeps its structure. In a cycle, residues stay on top and block the face, and a solid that their chemical potentials favour is only noted. The precursor was also run by itself, on the steps that all its cycles on this face share, and once more with its metal's carbides, nitrides, oxides and phosphides free to grow and one atomic layer of the film within reach. Any carbon of its own can also become graphite, with no barrier, in a third such run, and in no other. In those three its own O, and its N except on a nitride, are crowded as its other fragments are. No other solid has a surface of its own, so the model can miss the growth of an oxide that ends a real window. The cycles ended sooner only where they repeated exactly, or were very slow to integrate. Any others are marked as still changing if their deposit varied by over 5% plus 0.005 atoms a nm² in the last 30, unless they swing. A swing's mean can depend on the time steps. Bare foreign adatoms that are under 1e-20 a site name no solid, unless the face also holds islands of them, or bare carbon chains.", "crowding": "A fragment's binding weakens as in DFT's layers of it, or of one with the same two or more atoms other than H, and steeply beyond the densest, which a small cell can make too sharp for a large ligand. Any other, and NH3, is raised by the layer's spreading pressure times its van der Waals footprint, and if it's volatile by at most its binding. Any attraction in DFT's layers is left out, unless single atoms gather into islands. A gas with a calculated vapour pressure counts as volatile above 1e-4 Pa, a sharp switch that can itself start or stop the growth. Only this cycle's own layers lend their curves, so another cycle on this face may crowd the same fragment differently. A molecule that may lie on top of the layer takes almost no room, so one that evaporates slowly can pile up past a layer. A metal complex's saddle is raised as its reactants are, and any other by the mean of its two sides. There are no hydrogen bonds between unlike species, so NH3 and H2O are hindered too much. In 5678 of our rev-vdW-DF2 calculations of a fragment or a saddle in a layer of another, made after this rule was chosen, the mean rise was 0.52 eV, and 0.80 eV by this rule, whose mean error was 0.50 eV (77% of the rises' mean size). 40% of those layers were of O, CO, Cl or F, and 75% on pure metals. A full layer can jam, since a step's products need their whole size in it, which can give a false lack of growth. Growth can be very sensitive to those sizes: making one residue 7% smaller cut one cycle's a hundredfold, and giving fragments that differ only in H their own sizes, in place of one, moved some onsets by over 200 K, in several functionals alike. The model also assumes that H crowds only H, that bare metal atoms crowd only each other, that a co-reactant's own O, N, halogen, Si, B, Al or Zn species crowd only each other (but for O beside a halide or oxide precursor), and that all the rest crowd each other. In DFT's layers those groups do crowd each other. The assumption stands in for a real layer's defects and for reactions on top of it, so the groups' amounts can add up to more than a real face holds. One further run has a single group."}, "checks_against_measurements": ["This model missed our pass mark against published processes (70% of each outcome right, and temperatures within 50 K, better than guessing their median and 75% in order). So did an earlier version, whose cases guided its changes. It ran at its own doses, on flat faces, and is fitted to no case, but wasn't built blind to any. Growth counted, self-limited or not, at any temperature that the paper tried, unless one foreign solid stayed favoured. The figures are rev-vdW-DF2's. Its new cases are too few for a pass. Of 6 processes that grew the metal, it grew it in 3, but all of those are just old cases with one more dose. In 6 that grew an oxide or a nitride, it grew no metal, but nothing else either. For 7 precursors, its temperatures of decomposition were a mean 219 K from the published ones (42% of the absolute temperature; +162 K with its sign), or 120 K (23%; +40 K) if their carbon can become graphite, against 85 K for guessing their median. Many of the published ones are only upper bounds, and one is disputed. On the old cases, which are no test of the changes, it grew the metal in 19 of the 24 that did (RPBE in 4, and rev-vdW-DF2 in 2 if every adsorbate crowds every other), and wrongly in 3 of the 11 that didn't. It was off by 78 K (16%; +58 K) in 18 lowest reported temperatures of growth, against 47 K for guessing, and by 267 K (50%; +255 K) in 8 of decomposition, or 126 K (24%; +37 K) with graphite, against 86 K. Temperatures outside 50 to 650 °C count as those ends, and without graphite 9 of the 15 precursors didn't decompose below 650 °C. Most of the processes that grew the metal burn the ligands of Ru, Rh or Ir, and none confirms the model's growth from a chloride, or of a silicide or an aluminide.", "Against the tabulated enthalpies of 26 whole reactions of 12 precursors (halides, carbonyls and RuO₄), for each molecule of precursor, the mean absolute error was 1.57 eV (47% of the mean size) in rev-vdW-DF2, 1.59 (47%) in r²SCAN+rVV10, 1.94 (57%) in optB88-vdW and 1.76 (52%) in RPBE. Every one was too far uphill in every method, so the methods' spread doesn't show this error. VASP repeated three of them in all but RPBE, and was a further 0.05 to 0.36 eV uphill (2% to 13% of the error). In rev-vdW-DF2, 93 differences between them of over 0.3 eV (5.1 on average) were 15% off, and 95% had the right sign. So rev-vdW-DF2 missed our pass mark (0.5 eV and 15%). For 3 that burn two precursors' ligands, the mean absolute error was 5.53 eV (8.9% of the mean size) in rev-vdW-DF2, 4.46 (7.1%) in r²SCAN+rVV10, 5.67 (9.1%) in optB88-vdW and 4.88 (7.8%) in RPBE. So rev-vdW-DF2 missed our pass mark (the same).", "Against 15 barriers of small molecules on Ru, Rh, Ir and NiAl, derived from measurements (three are those of functionals that match molecular beams, one of them RPBE), the mean absolute error was 0.41 eV (46% of the mean size) in rev-vdW-DF2, 0.50 (55%) in r²SCAN+rVV10, 0.35 (39%) in optB88-vdW and 0.16 (18%) in RPBE. On average rev-vdW-DF2 put the 7 from the gas 0.56 eV (77%) too low, the 5 splittings on the surface 0.29 eV (31%) too low and the 3 recombinations 0.28 eV (22%) too high. In rev-vdW-DF2, 29 differences between them of over 0.2 eV (0.87 on average) were 58% off, and 86% had the right sign. So rev-vdW-DF2 missed our pass mark (0.2 eV and 25%, with differences under 50% off and 85% right in sign). RPBE met it. Trends between faces are barely tested. No measured case had a halogen, a precursor or a large ligand, or was on Mo or a silicide.", "Against 9 binding energies of H, O and small molecules on Ru, Rh and Ir, derived from measurements, the mean absolute error was 0.33 eV (29% of the mean size) in rev-vdW-DF2, 0.49 (43%) in r²SCAN+rVV10, 0.33 (29%) in optB88-vdW and 0.29 (25%) in RPBE. In rev-vdW-DF2, all of them were too strong. RPBE's error is mostly that of NH₃ and two alkanes, which it binds too weakly or not at all. So rev-vdW-DF2 missed our pass mark (0.2 eV and 25%, with differences under 50% off and 85% right in sign). Trends between faces are barely tested. No measured case had a halogen, a precursor or a large ligand, or was on Mo or a compound."], "this_network": {"fragments": 25, "steps": {"with a saddle": 40}, "layers": 8}, "how_steps_are_given": "All are for the bare face, and count from reactants that lie apart, so crowding changes them. A rate is the constant times each reactant's coverage, and a landing's is for one site at its dose's pressure. The lists of fastest steps rank only scissions, chosen transfers and desorption, and not additions or most other reverse steps, which may be faster.", "cycle": {"simulation": "rev-vdW-DF2's at 300 °C", "outcome": "self-limited growth", "its last cycle's balance for each Ru atom, to two figures, without traces but with side reactions, which an endless supply of gas can make huge": "RuO4(g) + 19000 NH3(g) → Ru(s) + 28000 H2(g) + 9300 N2(g) + 4 H2O(g)", "route": "One closed route along that cycle's net flows, for one unit of Ru. Others run beside it, so its net reaction needn't be the balance.", "net": {"reaction": "RuO4(g) + 8/3 NH3(g) → Ru(s) + 4/3 N2(g) + 4 H2O(g)", "electronic energy, and free energy at 200, 300 and 400 °C with each gas at 1 bar, in eV": {"rev-vdW-DF2": [-4.16, -5.47, -5.72, -5.97], "r²SCAN+rVV10": [-4.53, -5.84, -6.1, -6.35], "optB88-vdW": [-4.03, -5.33, -5.59, -5.84], "RPBE": [-3.83, -5.14, -5.4, -5.65]}, "by_other_methods": {"about": "Enthalpy at 298 K, partly from measurement. The gases and the solid's free atoms are in each method, in Gaussians, with rev-vdW-DF2's vibrations. It has no spin–orbit coupling, whose lowering of a heavy atom would put deposition further downhill. No rate or simulation uses it. Against the tabulated enthalpies of 12 reductions of gaseous halides and oxides by H₂, the mean absolute error was 0.46 eV (20% of the mean size) in ωB97M-V, 0.55 (23%) in ωB97M(2) and 0.35 (15%) in CCSD(T). So ωB97M-V missed our pass mark (0.5 eV and 15%). On the 26 reactions by which the slabs' methods were checked, the mean absolute error was 0.72 eV (21% of the mean size) in ωB97M-V, 0.85 (25%) in ωB97M(2) and 0.32 (9.4%) in CCSD(T). On the 3 that burn ligands, the mean absolute error was 1.68 eV (2.7% of the mean size) in ωB97M-V, 1.68 (2.7%) in ωB97M(2) and 0.32 (2.1%) in CCSD(T) (on the 1 that gave a value). No scored case had Rh or Ir.", "enthalpy_at_25_°C_eV": {"CCSD(T)": -6.69, "ωB97M-V": -8.18, "ωB97M(2)": -5.94}}}, "doses": [{"dose": "RuO4", "sum": "RuO4(g) → RuO4*", "steps": [{"step": "RuO4(g) → RuO4*", "rev-vdW-DF2": [-6.56, 0.0, 3.8, 3.8, 3.7], "r²SCAN+rVV10": [-7.36, 0.0, 3.8, 3.8, 3.7], "optB88-vdW": [-6.55, 0.0, 3.8, 3.8, 3.7], "RPBE": [-4.66, 0.0, 3.8, 3.8, 3.7]}]}, {"dose": "NH3", "sum": "RuO4* + 8/3 NH3(g) → Ru(s) + 4/3 N2(g) + 4 H2O(g)", "steps": [{"step": "RuO4* → RuO3* + O*, with no saddle by assumption", "note": "Many starts of RuO4* fell apart as they relaxed on the learned potential PET-MAD, so the simulation lets it split and rejoin with no saddle, beside any path that has one. DFT didn't test that.", "reaction_energy_eV": {"rev-vdW-DF2": -0.93, "r²SCAN+rVV10": -0.97, "optB88-vdW": -0.92, "RPBE": -1.08}}, {"step": "RuO3* → RuO2* + O*", "rev-vdW-DF2": [-1.0, 0.16, 11.2, 11.5, 11.8], "r²SCAN+rVV10": [-1.1, 0.15, 11.4, 11.7, 11.9], "optB88-vdW": [-0.95, 0.16, 11.3, 11.6, 11.8], "RPBE": [-1.06, 0.15, 11.4, 11.6, 11.8], "bonds_at_the_saddle": "Ru–O 2.48 Å", "log10_prefactor": 13.0}, {"step": "RuO2* → RuO* + O*", "rev-vdW-DF2": [-0.58, 0.34, 9.1, 9.7, 10.2], "r²SCAN+rVV10": [-0.63, 0.37, 8.8, 9.5, 9.9], "optB88-vdW": [-0.56, 0.34, 9.1, 9.8, 10.2], "RPBE": [-0.62, 0.41, 8.4, 9.2, 9.7], "bonds_at_the_saddle": "Ru–O 2.39 Å", "log10_prefactor": 12.7}, {"step": "NH3(g) → NH3*", "times": "8/3", "rev-vdW-DF2": [-1.35, 0.0, 5.3, 5.2, 5.2], "r²SCAN+rVV10": [-1.48, 0.0, 5.3, 5.2, 5.2], "optB88-vdW": [-1.33, 0.0, 5.3, 5.2, 5.2], "RPBE": [-0.85, 0.0, 5.3, 5.2, 5.2]}, {"step": "RuO* → Ru(s) + O*, as at a kink, with no saddle by assumption", "reaction_energy_eV": {"rev-vdW-DF2": -0.44, "r²SCAN+rVV10": -0.44, "optB88-vdW": -0.43, "RPBE": -0.41}}, {"step": "NH3* + O* → NH2* + OH*", "times": "8/3", "rev-vdW-DF2": [-0.18, 1.0, 3.1, 4.7, 5.8], "r²SCAN+rVV10": [-0.21, 1.07, 2.3, 4.0, 5.3], "optB88-vdW": [-0.18, 0.99, 3.2, 4.7, 5.9], "RPBE": [-0.18, 0.9, 4.1, 5.5, 6.5], "bonds_at_the_saddle": "N–H 1.45 Å, H–O 1.12 Å", "log10_prefactor": 13.5}, {"step": "NH2* → NH* + H*", "times": "8/3", "rev-vdW-DF2": [-0.06, 1.15, 3.1, 4.8, 6.1], "r²SCAN+rVV10": [-0.09, 1.19, 2.6, 4.5, 5.8], "optB88-vdW": [0.01, 1.24, 2.1, 4.0, 5.4], "RPBE": [0.1, 1.33, 1.1, 3.2, 4.7], "bonds_at_the_saddle": "N–H 1.51 Å", "log10_prefactor": 14.9}, {"step": "NH* + O* → OH* + N*", "times": "4/3", "rev-vdW-DF2": [0.15, 0.71, 6.2, 7.4, 8.2], "r²SCAN+rVV10": [0.09, 0.69, 6.4, 7.6, 8.3], "optB88-vdW": [0.11, 0.74, 5.9, 7.1, 8.0], "RPBE": [0.09, 0.88, 4.5, 5.9, 6.9], "bonds_at_the_saddle": "N–H 1.24 Å, H–O 1.25 Å", "log10_prefactor": 13.7}, {"step": "NH* + N* → NHN*", "times": "4/3", "rev-vdW-DF2": [1.22, 1.53, -3.2, -0.4, 1.6], "r²SCAN+rVV10": [1.31, 1.65, -4.5, -1.4, 0.7], "optB88-vdW": [1.24, 1.54, -3.3, -0.5, 1.5], "RPBE": [1.35, 1.65, -4.5, -1.4, 0.7], "bonds_at_the_saddle": "N–N 1.78 Å", "log10_prefactor": 13.0}, {"step": "NHN* → N2* + H*", "times": "4/3", "rev-vdW-DF2": [-0.23, 1.07, 3.5, 5.3, 6.5], "r²SCAN+rVV10": [-0.28, 1.1, 3.2, 5.0, 6.2], "optB88-vdW": [-0.22, 1.09, 3.3, 5.1, 6.3], "RPBE": [-0.26, 1.07, 3.5, 5.3, 6.5], "bonds_at_the_saddle": "N–H 1.45 Å", "log10_prefactor": 14.7}, {"step": "N2* → N2(g)", "times": "4/3", "rev-vdW-DF2": [1.05, 1.05, 5.9, 7.7, 9.0], "r²SCAN+rVV10": [1.2, 1.2, 4.3, 6.4, 7.9], "optB88-vdW": [0.9, 0.9, 7.4, 9.0, 10.1], "RPBE": [0.12, 0.12, 13.0, 13.1, 13.1], "log10_prefactor": 17.0}, {"step": "OH* + H* → H2O*", "times": "4", "rev-vdW-DF2": [0.83, 1.33, -0.3, 2.0, 3.7], "r²SCAN+rVV10": [0.91, 1.45, -1.6, 1.0, 2.8], "optB88-vdW": [0.84, 1.39, -0.9, 1.5, 3.3], "RPBE": [0.77, 1.46, -1.8, 0.8, 2.7], "bonds_at_the_saddle": "O–H 1.33 Å", "log10_prefactor": 13.7}, {"step": "H2O* → H2O(g)", "times": "4", "rev-vdW-DF2": [0.84, 0.84, 6.6, 8.0, 9.0], "r²SCAN+rVV10": [1.0, 1.0, 4.9, 6.6, 7.8], "optB88-vdW": [0.83, 0.83, 6.7, 8.1, 9.0], "RPBE": [0.41, 0.41, 11.2, 11.8, 12.2], "log10_prefactor": 15.4}]}]}, "competing_reactions": {"fastest_steps_of_each_reactant_and_ligand": {"RuO4*": [{"step": "RuO4* → RuO3* + O*, with no saddle by assumption", "values": "as above"}, {"step": "RuO4* → RuO3* + O*", "rev-vdW-DF2": [-0.93, 0.1, 11.9, 12.1, 12.2], "r²SCAN+rVV10": [-0.97, 0.1, 11.9, 12.0, 12.2], "optB88-vdW": [-0.92, 0.1, 11.9, 12.1, 12.2], "RPBE": [-1.08, 0.09, 12.0, 12.2, 12.3], "bonds_at_the_saddle": "Ru–O 2.46 Å", "log10_prefactor": 12.9}, {"step": "RuO4* → RuO4(g)", "rev-vdW-DF2": [6.56, 6.56, -52.1, -40.0, -31.6], "r²SCAN+rVV10": [7.36, 7.36, -60.6, -47.0, -37.5], "optB88-vdW": [6.55, 6.55, -52.0, -39.9, -31.5], "RPBE": [4.66, 4.66, -31.9, -23.3, -17.4], "log10_prefactor": 17.7}], "NH3*": [{"step": "NH3* + N* → NH2* + NH*", "rev-vdW-DF2": [-0.33, 0.78, 5.1, 6.3, 7.1], "r²SCAN+rVV10": [-0.29, 0.82, 4.7, 5.9, 6.8], "optB88-vdW": [-0.29, 0.83, 4.6, 5.9, 6.7], "RPBE": [-0.27, 0.97, 3.1, 4.6, 5.7], "bonds_at_the_saddle": "N–H 1.21 Å, N–H 1.41 Å", "log10_prefactor": 13.1}, {"step": "NH3* → NH2* + H*", "rev-vdW-DF2": [-0.58, 0.84, 4.9, 6.2, 7.1], "r²SCAN+rVV10": [-0.64, 0.86, 4.7, 6.0, 6.9], "optB88-vdW": [-0.56, 0.89, 4.4, 5.8, 6.8], "RPBE": [-0.51, 0.94, 3.9, 5.3, 6.4], "bonds_at_the_saddle": "N–H 1.43 Å", "log10_prefactor": 13.6}, {"step": "NH3* + O* → NH2* + OH*", "values": "as above"}, {"step": "NH3* → NH3(g)", "rev-vdW-DF2": [1.35, 1.35, 1.7, 4.0, 5.6], "r²SCAN+rVV10": [1.48, 1.48, 0.3, 2.8, 4.6], "optB88-vdW": [1.33, 1.33, 1.9, 4.1, 5.7], "RPBE": [0.85, 0.85, 7.1, 8.4, 9.3], "log10_prefactor": 15.8}]}, "the_precursor_alone": {"gases_given_off_less_taken_up_per_nm2": {"RuO4(g)": -4.2, "O2(g)": 0.28, "RuO3(g)": 0.018}, "left_on_each_nm2": {"RuO4*": 4.0, "O*": 0.36}, "one_of_its_routes": "RuO4(g) → RuO4*", "steps": [{"step": "RuO4(g) → RuO4*", "values": "as above"}]}, "by_thermodynamics": {"RuO4": {"reaction": "Ru(s) + RuO4(g) → 2 RuO2(s)", "electronic energy, and free energy at 200, 300 and 400 °C with each gas at 1 bar, in eV": {"rev-vdW-DF2": [-3.74, -2.61, -2.39, -2.17], "r²SCAN+rVV10": [-4.71, -3.58, -3.36, -3.14], "optB88-vdW": [-4.13, -3.0, -2.77, -2.55], "RPBE": [-1.54, -0.41, -0.18, 0.04]}}, "NH3": {"reaction": "NH3(g) → 3/2 H2(g) + 1/2 N2(g)", "electronic energy, and free energy at 200, 300 and 400 °C with each gas at 1 bar, in eV": {"rev-vdW-DF2": [0.84, -0.01, -0.12, -0.24], "r²SCAN+rVV10": [0.99, 0.14, 0.03, -0.09], "optB88-vdW": [0.77, -0.08, -0.19, -0.31], "RPBE": [0.8, -0.05, -0.16, -0.28]}}}, "decomposition_in_the_gas": {"method": "Single points in Gaussian bases in our DFT code, on PBE0-D3(BJ) structures, for the single steps that a search with the learned potential OrbMol-v2 found likeliest. Saddles have transition-state theory's rates, and bonds that break without one a ceiling, from rejoining at every collision. Surfaces, chains and routes of several steps aren't counted, and can be far faster. Against 5 measured rates of silanes' and aluminium alkyls' eliminations at high pressure, the rates were off by a mean factor of 18.1 in ωB97M-V, 19.8 in PBE0-D3(BJ) and 86.0 in r²SCAN-D4. So ωB97M-V missed our pass mark (tenfold, with differences under 50% off and 85% right in sign). No transition metal's rate was checked, nor the slowing at low pressure. These rates aren't in the simulation.", "RuO4": {"fastest_at_400_°C": "RuO4 → RuO3 + O", "doubts": ["Some of these results are doubtful; see the notes after them."], "log10 of a ceiling on the calculated channels' forward rate per second at 200, 300 and 400 °C": {"ωB97M-V": [-20.2, -14.3, -10.3], "PBE0-D3(BJ)": [-25.2, -18.4, -13.7], "r²SCAN-D4": [-33.4, -25.1, -19.3], "ωB97M(2)": [-27.5, -20.3, -15.3], "CCSD(T)": [-25.0, -18.2, -13.6]}, "notes_on_the_results": {"doubts": ["The total lacks RuO4 → RuO2 + O2, which has no rate but may be faster."]}}, "NH3": {"fastest_at_400_°C": "NH3 → NH2 + H", "log10 of a ceiling on the calculated channels' forward rate per second at 200, 300 and 400 °C": {"ωB97M-V": [-38.2, -29.6, -23.6], "PBE0-D3(BJ)": [-36.8, -28.6, -22.7], "r²SCAN-D4": [-36.3, -28.1, -22.3], "ωB97M(2)": [-38.4, -29.8, -23.8], "CCSD(T)": [-37.9, -29.4, -23.5]}}}}, "simulated_growth": {"about": "Simulated every 25 °C. Growth is the metal's atoms a nm² in the last cycle, and counts from 0.15. That deposit may then still be changing, by tenfold or more. What one reactant deposits otherwise is named at about that share, and etching is a net loss of the metal. Such rates assume an endless supply of gas. Self-limited growth needn't be saturated, since the cycle may clear the residues that stop a reactant by itself. A window is where growth is self-limited, the metal's share of the deposit is within 9 at.% of the film's, the precursor doesn't go on depositing with its residues, and no foreign solid is named. One is named only if it's favoured at the end of every dose (in unlimited growth, of the precursor's), among the elements and the incomplete set of compounds, nearly all binary, that were calculated. The face also has to hold over one atom a nm² of each of its foreign elements, even if only in whole ligands, so a solid may be favoured within a window too. Of several, the one that gains most for each of its atoms is named, though another may be more stable. All four functionals put every checked deposition from a halide, a carbonyl or RuO4 too far uphill, by about half of its enthalpy's mean size, so a lack of growth, or etching, may be false even where they agree.", "doubt": "In the model all sites are alike, and each fragment and top has the best place that was found, so on this face every site can act as the step's edge, and the terraces have no paths of their own. RuO3 leaves as fast as its vapour pressure in the model allows at 425 to 650 °C in rev-vdW-DF2; 625 to 650 °C in r²SCAN+rVV10; 450 to 650 °C in optB88-vdW. That rate is an upper bound, and the pressure can be several powers of ten off, so any etching, onset or end of growth there is unsure. At 225 °C that gas's vapour pressure is about 1e-12 Pa in rev-vdW-DF2, 1e-19 Pa in r²SCAN+rVV10, 1e-13 Pa in optB88-vdW and 1e2 Pa in RPBE. In rev-vdW-DF2 at 50 to 175 °C the cycles leave over 1.5 units of adsorbed oxide on each nm². It's crowded by its footprint, a rough rule on which the growth can depend strongly. Whether rev-vdW-DF2 has a window rests on which adsorbates are assumed to crowd each other.", "rev-vdW-DF2": {"Ru from the precursor alone": [0, 0.011, 0, 0, 0, 0.029, 0.073], "the same if its residues can form solids": [0, 0.011, 0.019, 0, 0, 0.1, 0.98], "at_175_°C_where_the_cycles_give_no_growth": {"left_on_each_nm2": {"RuO4*": 5.0, "N*": 5.0, "H*": 0.42}, "most_limiting_step": "OH* + H* → H2O*, in the dose and purge of NH3. Its barrier on the bare face is 1.33 eV. Made ten times faster both ways, it raises the growth a few cycles later from 0.13 to 0.57, the most of 21 tried that pile up no residue."}}, "r²SCAN+rVV10": {"outcomes": {"50 °C": "no growth of Ru, with solid RuO2 favoured", "75 to 200 °C": "no growth of Ru", "225 °C": "self-limited growth, with solid RuO2 favoured", "250 to 425 °C": "self-limited growth", "450 to 500 °C": "self-limited growth; the precursor by itself deposits more if its residues can form RuO2", "525 to 650 °C": "unlimited growth, with solid RuO2 favoured; the precursor by itself deposits more if its residues can form RuO2"}, "°C": [100, 200, 400], "Ru from the precursor alone": [0, 0, 0, 0, 0, 0.0083, 0.073], "the same if its residues can form solids": [0, 0, 0.029, 0, 0, 0.013, 0.13], "at_200_°C_where_the_cycles_give_no_growth": {"left_on_each_nm2": {"RuO4*": 5.3, "N*": 5.0, "H*": 3.1}, "most_limiting_step": "OH* + H* → H2O*, in the dose and purge of NH3. Its barrier on the bare face is 1.45 eV. Made ten times faster both ways, it raises the growth a few cycles later from 0.037 to 0.11, the most of 19 tried that pile up no residue."}}, "optB88-vdW": {"outcomes": {"50 to 200 °C": "no growth of Ru", "225 to 375 °C": "self-limited growth", "400 to 500 °C": "self-limited growth; the precursor by itself deposits more if its residues can form RuO2", "525 to 650 °C": "unlimited growth, with solid RuO2 favoured; the precursor by itself deposits more if its residues can form RuO2"}, "°C": [100, 200, 400], "Ru from the precursor alone": [0, 0.018, 0, 0, 0, 0.0058, 0.029], "the same if its residues can form solids": [0, 0.019, 0, 0, 0, 0.026, 1.2], "at_200_°C_where_the_cycles_give_no_growth": {"left_on_each_nm2": {"RuO4*": 4.8}, "most_limiting_step": "OH* + H* → H2O*, in the dose and purge of NH3. Its barrier on the bare face is 1.39 eV. Made ten times faster both ways, it raises the growth a few cycles later from 0.13 to 4.2, the most of 19 tried that pile up no residue."}}, "RPBE": {"outcomes": {"50 to 200 °C": "no growth of Ru", "225 to 650 °C": "etching"}, "°C": [100, 200, 400], "Ru from the precursor alone": [0, -0.023, -0.11, -0.36, -3.0, -15, -58], "at_200_°C_where_the_cycles_give_no_growth": {"left_on_each_nm2": {"RuO4*": 3.5, "RuO3*": 0.58}}}, "rev-vdW-DF2, if every adsorbate crowds every other": {"50 to 125 °C": "no growth of Ru", "150 to 350 °C": "no growth of Ru, with solid RuO2 favoured", "375 to 425 °C": "no growth of Ru, with solid RuO2 favoured; the precursor by itself deposits more if its residues can form RuO2", "450 to 650 °C": "unlimited growth, with solid RuO2 favoured; the precursor by itself deposits more if its residues can form RuO2"}}, "one_simulated_cycle": {"about": "Only the largest amounts are given.", "doses": [{"dose": "RuO4", "gases_given_off_less_taken_up": {"N2(g)": 0.16, "O2(g)": 0.048}, "left_after_its_purge": {"RuO4*": 4.4, "N*": 1.5, "O*": 0.24}}, {"dose": "NH3", "gases_given_off_less_taken_up": {"H2(g)": 110000, "NH3(g)": -73000, "N2(g)": 36000, "H2O(g)": 16}, "left_after_its_purge": {"O*": 2.2, "N*": 1.8}}]}, "simulated_window_up_to_400_°C": {"r²SCAN+rVV10": "250 to 400 °C", "optB88-vdW": "225 to 375 °C", "RPBE": "none", "rev-vdW-DF2, if every adsorbate crowds every other": "none", "caveat": "Within rev-vdW-DF2's window, a long dose of the precursor by itself favours solid RuO2. It might go on decomposing on that solid, which the model can't show, so a real window may end far lower.", "solids_within_a_cycle": "The model keeps such atoms on top, for another dose to remove, so a real film may be less pure, or that solid.", "self-limited growth, without the window's other conditions": {"r²SCAN+rVV10": "225 to 400 °C", "optB88-vdW": "225 to 400 °C", "RPBE": "none"}}}